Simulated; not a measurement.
{"formula": "GaAl3P4", "space_group": "P-43m", "property": "a dopant's or impurity's charge states, levels and formation energy", "of": {"defect": "C on Al's site"}, "series": ["Guests on Al's site in GaAl3P4 (P-43m)", "C on Al's site in different crystals"], "results": {"r²SCAN": {"method": {"name": "r²SCAN supercell at one k-point, searched from several starting structures in PBEsol, corrected for its size, and set against HSE06's band edges, with the energies of the states that are stable or nearly so from a larger supercell of 96 atoms", "program": "VASP 6.6.1 for the supercells and the alignment of the band edges, and our DFT code for the host's permittivities, gap in HSE06 and competing phases, with our own scripts for the search, the relaxations and the size correction", "known_error": "As it's run here, 16 levels of single donors were 0.12 eV from measured ones on average, or 39% of their mean depth. It gave no value for 4 more, which may be the harder ones. The tests of the method as it's run here weren't blind: the calculation, and our rules for which values count, were refined after results on those cases had been seen, though nothing was fitted to them. With earlier builds and no larger supercell, a blind test missed our pass mark on 20 donors, whose depths were 0.15 eV from measured ones on average (75% of the mean depth). Formation energies were checked only for 8 interstitial 3d metals in Si, and were 0.43 eV (16%) from measured ones on average, and mostly too low.", "formation_energies": "They are VASP's, all lowered by 0.01 eV, which is our DFT code's difference from it on single points at a charge of +1, each with its own elements. That is because VASP's PAW files here are lighter."}, "values": {"host_band_gap_in_HSE06_eV": 2.31, "stable_charges": [1, 0, -1], "transition_levels": [{"charges": "+1/0", "above_valence_band_eV": 1.62, "below_conduction_band_eV": 0.69}, {"charges": "0/-1", "above_valence_band_eV": 1.86, "below_conduction_band_eV": 0.45}], "formation_energy_with_fermi_level_at_valence_band_top_eV": {"+1": 2.33, "0": 3.95, "-1": 5.8}, "formation_energy_with_fermi_level_in_mid_gap_eV": 3.48, "growth_for_these_energies": {"favours_the_defect": "most", "chemical_potentials_from_elements_at_0_K_eV": {"C": 0.0, "Al": -1.49}, "in_equilibrium_with": ["elemental C", "elemental P", "solid AlP from the Materials Project"]}, "unpaired_electrons": {"+1": 0, "0": 1, "-1": 0}}, "bader_charges": {"method": "Bader's partition of r²SCAN's density in our DFT code, on VASP's structures and spins, in units of e. They are usually much smaller than formal charges.", "by_the_cell's_charge": {"+1": {"guest": -1.07, "atom_that_it_replaces": 2.21, "nearest_neighbours": [{"element": "P", "count": 4, "mean_charge": -0.9, "in_the_perfect_crystal": -1.89}]}, "0": {"guest": -1.42, "atom_that_it_replaces": 2.21, "nearest_neighbours": [{"element": "P", "count": 3, "mean_charge": -0.74, "in_the_perfect_crystal": -1.89}]}, "−1": {"guest": -1.75, "atom_that_it_replaces": 2.21, "nearest_neighbours": [{"element": "P", "count": 3, "mean_charge": -0.7, "in_the_perfect_crystal": -1.89}]}}}, "second_code": {"method": "Our DFT code repeated the stable states in r²SCAN as single points on VASP's structures and spins, with its own PAW files and its own energies of the elements. It then searched each for a lower electronic state, with the spin free and the atoms held. The structures, the band edges, any change in a larger supercell and any hydrogen-like estimate are taken from the first calculation, so those aren't checked.", "levels_above_valence_band": {"(+1/0)": {"VASP_eV": 1.62, "dft_eV": 1.64, "difference_as_percent_of_the_gap": 1.0}, "(0/−1)": {"VASP_eV": 1.86, "dft_eV": 1.85, "difference_as_percent_of_the_gap": 0.0}}, "formation_energy_from_the_elements_in_mid_gap": {"VASP_eV": 4.98, "dft_eV": 4.97, "difference_as_percent": -0.1}, "search_by_charge": {"+1": "It found no state more than 0.05 eV lower.", "0": "It found no state more than 0.05 eV lower.", "−1": "It found no state more than 0.05 eV lower."}}, "g0w0": {"method": "Our DFT code ran G₀W₀ from r²SCAN, without spin–orbit coupling, on the host's own cell, with a k-mesh of 3×3×3, and on the defect's closed shells, with the supercell's 48 sites and one k-point. A closed shell's quasiparticle gives the level with the atoms held, and our own code corrects that for the cell's size, taking its charge as a point. VASP's energy of the relaxation that follows is added where an electron leaves, and subtracted where one arrives. A level that takes several electrons at once is the mean of its steps. These levels weren't converged in the cell's size or checked against measurements, and a d or f level can depend strongly on the functional from which G₀W₀ starts.", "host's_gap_eV": 2.62, "levels": {"(+1/0)": {"r²SCAN's_level_as_percent_of_HSE06's_gap": 70, "G₀W₀'s_level_above_its_valence_band_eV": 1.86, "as_percent_of_its_gap": 71, "steps": [{"from_charge": 1, "to_charge": 0, "G₀W₀'s_level_with_the_atoms_held_eV": 2.22, "r²SCAN's_relaxation_energy_eV": 0.27, "change_in_a_larger_supercell_eV": -0.09}]}, "(0/−1)": {"r²SCAN's_level_as_percent_of_HSE06's_gap": 80, "G₀W₀'s_level_above_its_valence_band_eV": 1.97, "as_percent_of_its_gap": 75, "steps": [{"from_charge": -1, "to_charge": 0, "G₀W₀'s_level_with_the_atoms_held_eV": 1.67, "r²SCAN's_relaxation_energy_eV": 0.27, "change_in_a_larger_supercell_eV": 0.03}]}}}}, "HSE06": {"method": {"name": "HSE06 supercell at one k-point, with the atoms relaxed from where r²SCAN left them after a search in PBEsol, and corrected for its size, with r²SCAN's changes of energy in a larger supercell of 96 atoms", "program": "Our DFT code, after the semilocal runs in VASP 6.6.1, with our own scripts for the search, the relaxations and the size correction", "known_error": "As it's run here, 19 levels of single donors were 0.10 eV from measured ones on average, or 32% of their mean depth. It gave no value for 1 more, which may be the harder ones. The tests of the method as it's run here weren't blind: the calculation, and our rules for which values count, were refined after results on those cases had been seen, though nothing was fitted to them. With an earlier build of VASP, no larger supercell and the atoms held, a blind test missed our pass mark on 20 donors, whose depths were 0.13 eV from measured ones on average (59% of the mean depth)."}, "values": {"host_band_gap_eV": 2.31, "stable_charges": [1, 0, -1], "transition_levels": [{"charges": "+1/0", "above_valence_band_eV": 1.76, "below_conduction_band_eV": 0.55}, {"charges": "0/-1", "above_valence_band_eV": 1.8, "below_conduction_band_eV": 0.51}], "capture_of_a_carrier": {"charge_before": 0, "captures": "hole", "zero_phonon_line_eV": 1.76, "relaxation_energy_eV": 0.95, "mean_phonon_energy_meV": 24, "huang_rhys_factor": 40.2, "classical_barrier_to_nonradiative_capture_eV": 0.17, "emission_peak_if_radiative_eV": 0.8, "emission_width_at_300_K_eV": 0.54}}}, "DD-RSH-CAM": {"method": {"name": "DD-RSH-CAM supercell at one k-point, with the atoms relaxed from where r²SCAN left them after a search in PBEsol, and corrected for its size, with r²SCAN's changes of energy in a larger supercell of 96 atoms", "program": "Our DFT code, after the semilocal runs in VASP 6.6.1, with our own scripts for the search, the relaxations and the size correction", "known_error": "As it's run here, 20 levels of single donors were 0.15 eV from measured ones on average, or 50% of their mean depth, and mostly too deep. The tests of the method as it's run here weren't blind: the calculation, and our rules for which values count, were refined after results on those cases had been seen, though nothing was fitted to them. With an earlier build of VASP, no larger supercell and the atoms held, a blind test missed our pass mark on 17 donors, whose depths were 0.19 eV from measured ones on average (79% of the mean depth)."}, "values": {"host_band_gap_eV": 2.46, "stable_charges": [1, 0, -1], "transition_levels": [{"charges": "+1/0", "above_valence_band_eV": 1.84, "below_conduction_band_eV": 0.63}, {"charges": "0/-1", "above_valence_band_eV": 1.94, "below_conduction_band_eV": 0.52}], "capture_of_a_carrier": {"charge_before": 0, "captures": "hole", "zero_phonon_line_eV": 1.84, "relaxation_energy_eV": 0.94, "mean_phonon_energy_meV": 23, "huang_rhys_factor": 40.4, "classical_barrier_to_nonradiative_capture_eV": 0.21, "emission_peak_if_radiative_eV": 0.9, "emission_width_at_300_K_eV": 0.54}}}}, "formation_energy_from_the_elements_in_mid_gap": {"about": "The guest comes from its element at 0 K, and any atom that it replaces returns to its own, so no compound limits their chemical potentials. The Fermi level is in the middle of HSE06's gap, and each method has its own lowest charge there. The elements have r²SCAN's structures and magnetic orders in each method, but for weak moments and moves worth under 0.05 eV, and any change that r²SCAN found in a larger supercell is added in each. Unless it's noted otherwise, the r²SCAN and rev-vdW-DF2 values are VASP's, shifted by our DFT code's difference from it on single points in r²SCAN. The HSE06 value comes from the same code and supercells as its levels, with no dispersion forces. The rev-vdW-DF2 value comes from single points in VASP on r²SCAN's structures and spins, at each charge within 0.5 eV of the lowest in r²SCAN. HSE06's and rev-vdW-DF2's formation energies haven't been checked against measurements.", "r²SCAN": {"program": "VASP, shifted towards our DFT code", "charge": 1, "energy_eV": 4.97}, "HSE06": {"program": "our DFT code", "charge": 1, "energy_eV": 4.98, "by_charge_with_fermi_level_at_valence_band_top_eV": {"+1": 3.82, "0": 5.58, "−1": 7.38}}, "rev-vdW-DF2": {"program": "VASP, shifted towards our DFT code", "charge": 1, "energy_eV": 4.45}, "agreement": {"on_the_sign": "they agree", "spread_eV": 0.53, "spread_as_percent_of_the_mean_size": 11}}, "explaining_quantities": {"about": "These are for the first supercell, and the charges that came out stable, except those whose energy is only an estimate. Each functional relaxes from the last one's structure, and stops once it's predicted to gain under 8 meV more (16 in r²SCAN, after its first step), so distances may be a few hundredths of an Å off its own minimum, or still the last one's. One k-point can split bonds that should be equal, by as much as 6% for a soft centre in a narrow gap, and so a splitting of that size doesn't show a real distortion. A guest's move off its site may be false too. Orbitals are Kohn–Sham ones at the supercell's one k-point, which misses the band edges, and count from that functional's own valence-band top with no correction for the cell's charge, so they aren't transition levels. The nearest atoms needn't all be bonded.", "host_band_edges_on_r²SCAN's_structure_with_the_mean_potentials_aligned": {"r²SCAN": {"valence_band_top_eV": 0.0, "conduction_band_bottom_eV": 1.94}, "HSE06": {"valence_band_top_eV": -0.29, "conduction_band_bottom_eV": 2.02}}, "host_static_permittivity_in_r²SCAN_principal_values": [10.0, 10.0, 10.0], "r²SCAN": {"moments_and_shares": "within VASP's atomic spheres", "nearest_atoms_of_the_replaced_atom_Å": {"P": [2.37, 2.37, 2.37, 2.37]}, "by_charge": {"+1": {"nearest_atoms_Å": {"P": [1.98, 1.98, 1.98, 1.99]}, "guest_off_its_site_Å": 0.02, "largest_move_of_a_host_atom_Å": 0.4, "the_cell's_moment_μB": 0, "highest_filled_orbital": {"eV": -0.45, "percent_on_the_guest": 0}, "lowest_empty_orbital": {"eV": 1.76, "percent_on_the_guest": 26}}, "0": {"nearest_atoms_Å": {"P": [1.88, 1.88, 1.89, 2.71]}, "guest_off_its_site_Å": 0.46, "largest_move_of_a_host_atom_Å": 0.39, "the_cell's_moment_μB": 1, "moment_on_the_guest_μB": 0.3, "highest_filled_orbital": {"eV": 0.97, "percent_on_the_guest": 37}, "lowest_empty_orbital": {"eV": 1.87, "percent_on_the_guest": 35}}, "-1": {"nearest_atoms_Å": {"P": [1.83, 1.84, 1.84, 3.16]}, "guest_off_its_site_Å": 0.82, "largest_move_of_a_host_atom_Å": 0.41, "the_cell's_moment_μB": 0, "highest_filled_orbital": {"eV": 1.14, "percent_on_the_guest": 46}, "lowest_empty_orbital": {"eV": 2.28, "percent_on_the_guest": 10}}}}, "HSE06": {"moments_and_shares": "Hirshfeld's and Voronoi's, in our DFT code", "nearest_atoms_of_the_replaced_atom_Å": {"P": [2.37, 2.37, 2.37, 2.37]}, "by_charge": {"+1": {"nearest_atoms_Å": {"P": [1.98, 1.98, 1.98, 1.99]}, "guest_off_its_site_Å": 0.02, "largest_move_of_a_host_atom_Å": 0.4, "the_cell's_moment_μB": 0, "highest_filled_orbital": {"eV": -0.48, "percent_on_the_guest": 0}, "lowest_empty_orbital": {"eV": 2.28, "percent_on_the_guest": 10}}, "0": {"nearest_atoms_Å": {"P": [1.88, 1.88, 1.89, 2.72]}, "guest_off_its_site_Å": 0.48, "largest_move_of_a_host_atom_Å": 0.39, "the_cell's_moment_μB": 1, "moment_on_the_guest_μB": 0.4, "highest_filled_orbital": {"eV": 0.93, "percent_on_the_guest": 27}, "lowest_empty_orbital": {"eV": 2.25, "percent_on_the_guest": 25}}, "-1": {"nearest_atoms_Å": {"P": [1.83, 1.84, 1.84, 3.14]}, "guest_off_its_site_Å": 0.82, "largest_move_of_a_host_atom_Å": 0.41, "the_cell's_moment_μB": 0, "highest_filled_orbital": {"eV": 1.13, "percent_on_the_guest": 35}, "lowest_empty_orbital": {"eV": 2.71, "percent_on_the_guest": 3}}}}, "DD-RSH-CAM": {"moments_and_shares": "Hirshfeld's and Voronoi's, in our DFT code", "nearest_atoms_of_the_replaced_atom_Å": {"P": [2.37, 2.37, 2.37, 2.37]}, "by_charge": {"+1": {"nearest_atoms_Å": {"P": [1.97, 1.98, 1.98, 1.98]}, "guest_off_its_site_Å": 0.02, "largest_move_of_a_host_atom_Å": 0.41, "the_cell's_moment_μB": 0, "highest_filled_orbital": {"eV": -0.47, "percent_on_the_guest": 0}, "lowest_empty_orbital": {"eV": 2.42, "percent_on_the_guest": 10}}, "0": {"nearest_atoms_Å": {"P": [1.88, 1.88, 1.88, 2.72]}, "guest_off_its_site_Å": 0.48, "largest_move_of_a_host_atom_Å": 0.38, "the_cell's_moment_μB": 1, "moment_on_the_guest_μB": 0.41, "highest_filled_orbital": {"eV": 0.89, "percent_on_the_guest": 25}, "lowest_empty_orbital": {"eV": 2.47, "percent_on_the_guest": 23}}, "-1": {"nearest_atoms_Å": {"P": [1.83, 1.84, 1.84, 3.13]}, "guest_off_its_site_Å": 0.83, "largest_move_of_a_host_atom_Å": 0.41, "the_cell's_moment_μB": 0, "highest_filled_orbital": {"eV": 1.13, "percent_on_the_guest": 34}, "lowest_empty_orbital": {"eV": 2.87, "percent_on_the_guest": 3}}}}}, "structure": {"host": {"relaxed_in": "r²SCAN", "relaxed_by": "our DFT code", "cell": {"a": 5.473}, "sites": [["Ga", "1a", 0, 0, 0], ["Al", "3c", 0, 0.5, 0.5], ["P", "4e", 0.2502, 0.2502, 0.2502]], "starting_structure": "an ordered model of a disordered alloy, made by putting other elements into a structure from the Materials Project or the Crystallography Open Database and relaxing it with the learned potential PET-OMat"}, "defect_in_r²SCAN": {"supercell_vectors_Å": [[-5.473, -5.473, 5.473], [-5.473, 5.473, 5.473], [-5.473, 0.0, -10.945]], "the_16_nearest_atoms_from_the_guest_by_charge_Å": {"+1": [["P", -1.15, -1.14, 1.14], ["P", 1.16, 1.14, 1.13], ["P", -1.15, 1.14, -1.14], ["P", 1.16, -1.14, -1.14], ["Ga", -0.03, 2.65, 2.68], ["Ga", 0.05, -2.67, 2.66], ["Ga", -0.04, -2.67, -2.66], ["Ga", 0.05, 2.65, -2.68], ["Al", -2.67, -2.67, -0.05], ["Al", -2.68, 2.67, 0.06], ["Al", -2.68, -0.06, -2.67], ["Al", 2.68, -2.68, 0.04], ["Al", 2.69, 2.67, -0.06], ["Al", 2.69, -0.05, 2.67], ["Al", -2.67, 0.05, 2.7], ["Al", 2.68, 0.04, -2.7]], "0": [["P", 1.34, 0.93, 0.94], ["P", -0.95, 0.93, -1.33], ["P", -0.95, -1.34, 0.93], ["P", 1.58, -1.55, -1.57], ["Ga", 0.22, 2.43, 2.45], ["Al", -2.46, 2.44, -0.22], ["Al", -2.44, -0.23, 2.46], ["Ga", 0.3, 2.37, -2.9], ["Al", -2.4, -0.31, -2.89], ["Al", 2.9, -0.31, 2.39], ["Al", 2.9, 2.39, -0.31], ["Ga", 0.29, -2.91, 2.39], ["Al", -2.4, -2.91, -0.3], ["P", -1.11, 3.85, 1.11], ["P", -3.86, 1.09, 1.12], ["P", -1.1, 1.09, 3.88]], "-1": [["P", 1.48, -0.75, -0.76], ["P", -0.77, -0.74, 1.5], ["P", -0.75, 1.51, -0.75], ["P", 1.81, 1.85, 1.8], ["Al", -2.24, -2.25, 0.44], ["Al", -2.24, 0.44, -2.25], ["Ga", 0.46, -2.27, -2.27], ["Ga", 0.48, -2.14, 3.09], ["Al", 3.09, -2.15, 0.48], ["Ga", 0.53, 3.09, -2.14], ["Al", -2.15, 3.1, 0.51], ["Al", -2.16, 0.5, 3.12], ["Al", 3.11, 0.5, -2.17], ["P", -3.64, -0.9, -0.9], ["P", -0.91, -0.91, -3.66], ["P", -0.91, -3.66, -0.91]]}}}, "notes": {"on all the methods": ["Charges from +1 to −1 were calculated, in a supercell of 48 atoms whose images lie 9.5 Å apart. There, at one mean-value k-point, away from Γ, VASP relaxed 34 defect structures with PBEsol, and then, with r²SCAN, the best at each charge that the defect held. A relaxation stops, often at its first step in the second functional, once it is predicted to gain under 4 meV more in the first or 8 meV in the second (16 after its first step), and that gain is counted. One that runs out of steps may have up to 50 meV left. The size correction (after Kumagai and Oba) uses a static permittivity of 10.0. Of the structures in PBEsol, 20 began from random distortions, at charges of +1, 0 and −1. Where PBEsol left other forms near the best there, the lowest few were relaxed in r²SCAN too. Last, two in PBEsol began from the best structure of a nearby charge. That stage, with its finds carried to nearby charges, lowered the first supercell's own state by 0.11 eV at 0.", "Only the nearest neighbours are listed, so longer bonds may be left out.", "Every value leaves out spin–orbit coupling, which in r²SCAN narrows the host's gap by 0.02 eV (1%).", "The host was relaxed with its symmetry kept. On a coarser k-mesh that both codes took, VASP's gap with the supercell's PAW files differs from our DFT code's in HSE06 by +0.003 eV (+0.1%), and in DD-RSH-CAM by +0.009 eV (+0.4%).", "DD-RSH-CAM's share of exact exchange comes from the electronic permittivity in r²SCAN, and wasn't made self-consistent. Fitted to the screening in the random-phase approximation on r²SCAN's bands, its inverse range is 1.24 Å⁻¹.", "The search can still miss a lower structure. In 91 settled defects of a random sample, twelve further random starting structures at each charge that they held lowered the least energy at some Fermi level by over 0.1 eV in 11, in r²SCAN's first supercell. The median of those falls was 0.4 eV (17% of the gap), and the largest 1.9 eV. Counting unstable charges too, 27 of 424 states fell by over 0.1 eV. This record's values include no such further random structures.", "At a charge of 0, the stage with random starts replaced the search's earlier state, for a gain of under 0.5 eV. That earlier state didn't go on to any larger supercell or hybrid, where it could be the lower. ", "To scale any error here, 0.1 eV is 4.3% of this crystal's gap in HSE06. The tests and other runs of ours that the methods' notes cite mostly used earlier builds of the programs."], "on r²SCAN": ["Aligned by the mean electrostatic potential, HSE06's valence-band top lies 0.29 eV below r²SCAN's, and its conduction-band bottom 0.08 eV above r²SCAN's, whose gap is 1.94 eV with the supercell's settings. Unless it is said below, a deep level stays put while those edges move, so its depth changes by that edge's shift.", "With r²SCAN, VASP also relaxed the states that are stable or nearly so in a larger supercell, of 96 atoms whose images lie 13.4 Å apart, and corrected them likewise. That changed their energies by +0.10 eV at +1, +0.01 eV at 0 and +0.04 eV at −1. The results include those changes, while the structures and the relaxation that follows a capture are the first cell's. Any other charge takes the change of the nearest one that was repeated. Counting from the valence-band top, the first cell alone gave (+1/0) at 1.71 eV; (0/−1) at 1.83 eV.", "At a charge of +1, it has 4 P at 1.98 Å, where Al had 4 P at 2.37 Å. At a charge of 0, with one unpaired electron and 55% of the atoms' spin on one C, it has 3 P at 1.88 Å, where Al had 4 P at 2.37 Å (of which 1 P is now 2.71 Å away), and lies 0.5 Å off the site. At a charge of −1, it has 3 P at 1.84 Å, where Al had 4 P at 2.37 Å (of which 1 P is now 3.16 Å away), and lies 0.8 Å off the site.", "These energies put the crystal 3 meV per atom above its competing phases of other formulas, which is within the functional's error, so it is taken as level with them, which narrows the chemical potentials' range or fixes them.", "The atoms then move, by 3.0 amu^½ Å in mass-weighted distance, and give 0.74 eV to phonons, so the emission peaks at 0.88 eV. Of that relaxation, 0.03 eV is the correction for the cell's size, mostly for the ions' polarisation beyond it. The motion and its forces are only those within the cell. By the forces that set off that motion, the phonons' mean energy is 23 meV, and so the Huang–Rhys factor is 32. That makes the band 0.31 eV wide at half its height in the cold, and 0.48 eV at 300 K. The two states' parabolas cross 0.26 eV up, which is the classical barrier to capture without light. Any error in HSE06's gap passes into these energies. Stiff modes rule the phonons' mean energy, so the Huang–Rhys factor is a lower bound. In our tests of an earlier version of this method in GaN, emission peaks were 0.15 to 0.9 eV too low, or 4 to 26% of its gap.", "The charge 0 is stable by only 0.12 eV, which is within this method's error, so it may not be stable at all.", "The chemical potentials rest on energies at 0 K in r²SCAN, by our DFT code, of the elements, the host and any competing phases, each relaxed within its symmetry and searched for lower magnetic states in small cells. Those phases were picked from lists of known and predicted crystals by earlier calculations and learned potentials' estimates, so one may have been missed. Unmeasured cells that seem to be only the host with a little of the guest weren't counted."], "on HSE06": ["Our DFT code then relaxed the perfect cell and three of the defect's structures in HSE06, on the same lattice. The perfect cell's atoms hardly moved. The valence-band top and the gap of 2.31 eV are HSE06's by our DFT code for the crystal's own cell, whose atoms were relaxed likewise, but on a k-mesh and with its symmetry kept. That hardly changed the gap.", "At each structure's end our DFT code searched for a lower electronic state, with the net spin free. The atoms were held in that search, so it can miss a state that is lower only once they have moved. For the states that count it found none more than 0.03 eV lower.", "With r²SCAN, VASP also relaxed the states that are stable or nearly so in a larger supercell, of 96 atoms whose images lie 13.4 Å apart, and corrected them likewise. That changed their energies by +0.10 eV at +1, +0.01 eV at 0 and +0.04 eV at −1. HSE06 wasn't run in that cell, and its energies at those charges are given the same changes. Any other charge takes the change of the nearest one that was repeated.", "As the Fermi level rises through the gap, the defect's charge goes from +1 to 0, then −1. (+1/0) lies 1.76 eV above the valence-band top and 0.55 eV below the conduction-band bottom. (0/−1) lies 1.80 eV above the valence-band top and 0.51 eV below the conduction-band bottom.", "At a charge of +1, it has 4 P at 1.98 Å, where Al had 4 P at 2.37 Å. At a charge of 0, with one unpaired electron and 57% of the atoms' spin on one C and one P, it has 3 P at 1.88 Å, where Al had 4 P at 2.37 Å (of which 1 P is now 2.72 Å away), and lies 0.5 Å off the site. At a charge of −1, it has 3 P at 1.84 Å, where Al had 4 P at 2.37 Å (of which 1 P is now 3.14 Å away), and lies 0.8 Å off the site.", "The defect's own relaxation in HSE06 gained 0.01 eV at +1, 0.00 eV at 0 and 0.01 eV at −1.", "At a charge of 0 the defect can capture a hole from the valence-band top, which frees 1.76 eV. The atoms then move, by 3.2 amu^½ Å in mass-weighted distance, and give 0.95 eV to phonons, so the emission peaks at 0.80 eV. Of that relaxation, 0.03 eV is the correction for the cell's size, mostly for the ions' polarisation beyond it. The motion and its forces are only those within the cell. By the forces that set off that motion, the phonons' mean energy is 24 meV, and so the Huang–Rhys factor is 40. That makes the band 0.35 eV wide at half its height in the cold, and 0.54 eV at 300 K. The two states' parabolas cross 0.17 eV up, which is the classical barrier to capture without light. Any error in HSE06's gap passes into these energies. Stiff modes rule the phonons' mean energy, so the Huang–Rhys factor is a lower bound. This hybrid's light, as it's calculated here, wasn't checked against measurement.", "The charge 0 is stable by only 0.02 eV, which is within this method's error, so it may not be stable at all."], "on DD-RSH-CAM": ["Our DFT code then relaxed the perfect cell and three of the defect's structures in DD-RSH-CAM, on the same lattice. The perfect cell's atoms moved by up to 0.01 Å, which gained 0.01 eV, and the defect's structures were given the same moves beforehand. The valence-band top and the gap of 2.46 eV are DD-RSH-CAM's by our DFT code for the crystal's own cell, whose atoms were relaxed likewise, but on a k-mesh and with its symmetry kept. That widened the gap by 0.01 eV. DD-RSH-CAM's share of exact exchange falls from 100% at short range to 13% at long range, which is the inverse of the crystal's electronic permittivity, and is half way between at 0.4 Å.", "At each structure's end our DFT code searched for a lower electronic state, with the net spin free. The atoms were held in that search, so it can miss a state that is lower only once they have moved. For the states that count it found none more than 0.03 eV lower.", "With r²SCAN, VASP also relaxed the states that are stable or nearly so in a larger supercell, of 96 atoms whose images lie 13.4 Å apart, and corrected them likewise. That changed their energies by +0.10 eV at +1, +0.01 eV at 0 and +0.04 eV at −1. DD-RSH-CAM wasn't run in that cell, and its energies at those charges are given the same changes. Any other charge takes the change of the nearest one that was repeated.", "As the Fermi level rises through the gap, the defect's charge goes from +1 to 0, then −1. (+1/0) lies 1.84 eV above the valence-band top and 0.63 eV below the conduction-band bottom. (0/−1) lies 1.94 eV above the valence-band top and 0.52 eV below the conduction-band bottom.", "That puts (+1/0) 0.69 eV and (0/−1) 0.45 eV below HSE06's conduction-band bottom.", "At a charge of +1, it has 4 P at 1.98 Å, where Al had 4 P at 2.37 Å. At a charge of 0, with one unpaired electron and 41% of the atoms' spin on one C, it has 3 P at 1.88 Å, where Al had 4 P at 2.37 Å (of which 1 P is now 2.72 Å away), and lies 0.5 Å off the site. At a charge of −1, it has 3 P at 1.83 Å, where Al had 4 P at 2.37 Å (of which 1 P is now 3.13 Å away), and lies 0.8 Å off the site.", "The defect's own relaxation in DD-RSH-CAM gained 0.01 eV at +1, 0.01 eV at 0 and 0.01 eV at −1.", "At a charge of 0 the defect can capture a hole from the valence-band top, which frees 1.84 eV. The atoms then move, by 3.2 amu^½ Å in mass-weighted distance, and give 0.94 eV to phonons, so the emission peaks at 0.90 eV. Of that relaxation, 0.03 eV is the correction for the cell's size, mostly for the ions' polarisation beyond it. The motion and its forces are only those within the cell. By the forces that set off that motion, the phonons' mean energy is 23 meV, and so the Huang–Rhys factor is 40. That makes the band 0.35 eV wide at half its height in the cold, and 0.54 eV at 300 K. The two states' parabolas cross 0.21 eV up, which is the classical barrier to capture without light. Any error in DD-RSH-CAM's gap passes into these energies. Stiff modes rule the phonons' mean energy, so the Huang–Rhys factor is a lower bound. This hybrid's light, as it's calculated here, wasn't checked against measurement.", "The charge 0 is stable by only 0.05 eV, which is within this method's error, so it may not be stable at all."]}, "run_times": ["HSE06 single point, with a search for lower states, in our DFT code, 2 runs (48 atoms): 47 to 295 s each on 8 vCPUs (AMD EPYC, Intel Xeon).", "HSE06 relaxation, with a search for lower states, in our DFT code, 4 runs (48 atoms): 138 to 243 s each on 8 vCPUs (AMD EPYC, Intel Xeon).", "HSE06 band edges of the host in our DFT code, 2 runs (8 atoms): 9 to 33 s each on 16 vCPUs (AMD EPYC, Intel Xeon).", "HSE06 relaxation of the host's own cell in our DFT code (8 atoms): 13 s on 8 vCPUs (AMD EPYC).", "DD-RSH-CAM single point, with a search for lower states, in our DFT code, 2 runs (48 atoms): 92 to 145 s each on 8 vCPUs (AMD EPYC, Intel Xeon).", "DD-RSH-CAM relaxation, with a search for lower states, in our DFT code, 4 runs (48 atoms): 147 to 518 s each on 8 vCPUs (AMD EPYC, Intel Xeon).", "DD-RSH-CAM band edges of the host in our DFT code, 2 runs (8 atoms): 9 to 14 s each on 16 vCPUs (AMD EPYC).", "DD-RSH-CAM relaxation of the host's own cell in our DFT code (8 atoms): 17 s on 8 vCPUs (AMD EPYC).", "HSE06 single point of a reference in our DFT code, 2 runs (1 to 4 atoms): 7 to 16 s each on 8 vCPUs (AMD EPYC).", "r²SCAN single point, with a search for lower states, in our DFT code, 4 runs (48 atoms): 36 to 74 s each on 8 vCPUs (AMD EPYC, Intel Xeon).", "r²SCAN single point of a reference in our DFT code, 2 runs (1 to 4 atoms): 2 to 4 s each on 8 vCPUs (AMD EPYC).", "G₀W₀ of the host in our DFT code (8 atoms): 8 s on 16 vCPUs (AMD EPYC).", "G₀W₀ of a doped supercell in our DFT code, 2 runs (48 atoms): 52 to 59 s each on 16 vCPUs (Intel Xeon)."]}